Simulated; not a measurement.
{"material": "amorphous SiO₂/largely crystalline HfO₂ with an oxide layer of 75% Zr and 25% Dy", "family": "dipole layers between amorphous silica and largely crystalline hafnia", "design": {"dopant": "Dy", "codopant": "Zr", "share": 75}, "added_cations_1e14_per_cm2": {"Dy": 1.81, "Zr": 5.44}, "method": "Learned potentials made this structure. NEP89 quenched the two films, and PET-MAD relaxed them, and then, with every mass set to 25 u, melted the middle of the stack at 5000 K, held it at 3200 K for 4.5 ps, cooled it to 1400 K in 9 ps and then to 100 K, and relaxed it. r²SCAN in our DFT code at 500 eV (PAW, Γ point, dipole correction) then relaxed it for up to 12 steps, towards 0.12 eV/Å. Atoms tagged 0 stayed where the potentials put them, and those tagged 2 moved as one body. The undoped stacks' and crystalline oxides' values were calculated beforehand in our DFT code, with the same PAW files. A threshold shift is the vacuum step of a blank, which is the same stack with a layer of HfO₂, less this stack's. The learned potential is poor for open 4f shells, so it melted Y in place of Dy, and only the DFT relaxation tells the two apart. There Dy is trivalent, with its 4f electrons held in the core, so their levels are left out of the gap.", "check_against_measurements": "This method missed its check: for six elements, differences between mean shifts were 0.32 V off, where 0.25 was allowed and predicting no change gives 0.44. That supports a large change's direction, and not its size. The other quantities are unchecked. Measured with Dy alone, in other stacks: about −0.25 V from a 1 nm cap, of which an unknown share reached the interface (Van Elshocht et al., Journal of Vacuum Science and Technology B 27, 209, 2009). No measured shift was compared for Zr.", "limits": "There is no silicon channel, gate metal or fixed charge, and the layer was put at the interface by hand. The potentials have no explicit long-range electrostatics. PET-MAD's energies favour large dipoles more than r²SCAN's do, so it probably exaggerates differences between layers. The slab's free faces can set its gap. The melt's height is fixed by an assumed volume for each oxide, which the added thickness mostly repeats.", "note": "This is one small glass. Its step scatters from glass to glass by 0.6 to 1.2 V, depending on the layer, so only the mean of many is a prediction. A state's shares are as our DFT code divides it among the atoms, and another division would give other shares.", "caution": "Some of these results are doubtful; see the notes after them.", "zero_of_the_shifts": "The blank only adds HfO₂ to HfO₂, which should shift nothing, yet its vacuum step lies 0.26 ± 0.05 V from that of the stack with no layer, for an unknown cause. So the zero of these shifts is unsure by about that much, and those from the blank were mostly more negative than the measured ones. This layer's mean shift is negative from the blank and positive from the stack with no layer, so the calculation doesn't show which way it moves a threshold.", "threshold_shift_of_all_cells_V": {"mean": -0.199, "standard_error": 0.063, "cells": 128, "mean_from_the_stack_with_no_layer": 0.065}, "r2SCAN": {"vacuum_step_hafnia_less_silica_eV": -0.896, "slab_gap_eV": 4.13, "highest_filled_state_shares": {"O": 0.95, "Si": 0.0, "Hf": 0.05, "Dy": 0.0, "Zr": 0.0}, "lowest_empty_state_shares": {"O": 0.36, "Si": 0.01, "Hf": 0.07, "Dy": 0.03, "Zr": 0.53}, "threshold_shift_V": -0.079, "largest_force_left_eV_per_angstrom": 0.11, "dopants": {"Dy": {"effective_coordination_number": 5.03, "oxygen_bond_angstrom": 2.245, "share_of_its_oxygens_on_Si": 0.27, "share_of_its_oxygens_on_Hf": 0.55}, "Zr": {"effective_coordination_number": 4.99, "oxygen_bond_angstrom": 2.076, "share_of_its_oxygens_on_Si": 0.43, "share_of_its_oxygens_on_Hf": 0.57}}, "Si_O_Si_bridges": 42, "oxygens_on_one_Si": 12, "O_O_bonds": 0}, "structure_from_the_learned_potentials": {"cell_angstrom": [10.5, 10.5, 29.0], "elements": "O O O O O O Si O Si Si Si O O O O O Si Si Si O O O O O O Si Si Si O O O Si O O O O Si O O O O Si O O O O Si Si O O Si Si O O Si O O O O O Si Si Si Si O O O Si O O O Si O O Hf O O Hf O Hf O O O Hf O Hf O O O O Hf O Hf Hf Hf Hf O O O O O O Hf O O O Hf O Hf O O O O Hf O O Hf Hf O O O Hf O O Hf O Hf O O O Hf Hf O O O Hf Hf O O O O Hf O O O O Dy Zr O O O O Zr O Dy O O Zr O Zr O Zr O O Zr O O", "tags": "10111001101101000101001001100010000101111001000010001111001111100101010121112212222122111221211121121122211112112222121221122112211122122111222111111111111111111111111", "positions_angstrom": [[8.224, 2.273, 10.213], [5.072, 6.774, 6.395], [5.161, 6.393, 10.007], [8.881, 5.932, 12.294], [9.593, 8.871, 11.537], [7.881, 7.636, 6.057], [1.552, 8.604, 6.4], [5.402, 9.085, 10.256], [4.25, 5.086, 9.655], [4.148, 9.952, 6.232], [7.368, 0.102, 13.526], [2.926, 5.057, 10.564], [2.979, 3.093, 6.302], [0.797, 9.927, 15.124], [3.766, 5.393, 8.124], [9.77, 1.144, 8.489], [4.413, 2.364, 6.533], [6.392, 10.314, 10.72], [8.202, 1.289, 8.893], [4.94, 3.657, 10.082], [1.189, 4.68, 7.884], [5.832, 3.13, 6.225], [1.337, 9.754, 12.526], [2.469, 7.542, 7.264], [9.342, 5.638, 5.336], [1.973, 6.296, 10.973], [1.137, 8.909, 13.87], [9.357, 4.074, 5.783], [6.7, 7.83, 8.249], [0.802, 9.751, 7.263], [1.142, 6.711, 9.654], [0.252, 5.694, 8.745], [4.373, 0.968, 5.685], [9.897, 6.681, 7.744], [2.63, 5.498, 5.801], [7.344, 7.458, 10.795], [3.447, 0.871, 8.686], [9.611, 3.46, 12.08], [0.799, 9.873, 9.849], [3.078, 1.158, 16.147], [0.892, 5.525, 12.037], [7.42, 2.819, 6.505], [1.883, 1.278, 8.503], [3.821, 5.484, 13.344], [0.444, 3.66, 5.695], [4.423, 2.023, 8.122], [1.805, 4.212, 6.427], [0.62, 0.262, 8.503], [10.151, 0.982, 11.507], [3.784, 10.035, 7.825], [9.432, 7.019, 6.204], [6.34, 7.835, 6.671], [8.036, 1.486, 12.93], [9.877, 4.925, 9.896], [6.156, 7.662, 9.772], [2.733, 7.482, 11.67], [8.34, 2.939, 5.097], [7.462, 1.465, 7.438], [5.844, 1.285, 11.134], [3.578, 1.207, 10.294], [4.572, 2.318, 10.994], [9.865, 4.951, 11.533], [3.715, 3.897, 13.698], [3.541, 6.37, 6.85], [8.438, 3.956, 7.181], [7.482, 10.461, 9.523], [2.795, 9.296, 5.527], [8.959, 2.044, 11.683], [5.598, 9.187, 6.107], [6.969, 5.008, 16.07], [0.24, 7.899, 5.66], [0.213, 9.976, 11.344], [7.802, 3.107, 21.885], [0.834, 0.52, 19.046], [7.957, 6.707, 19.797], [4.096, 4.932, 20.254], [7.801, 10.108, 21.886], [3.963, 1.354, 22.382], [0.843, 4.5, 20.141], [1.298, 6.602, 23.477], [7.845, 1.356, 23.842], [10.33, 6.604, 22.083], [10.329, 3.104, 22.085], [4.057, 3.074, 19.511], [2.592, 4.853, 23.853], [1.298, 3.102, 23.478], [9.372, 1.73, 20.16], [6.332, 8.056, 19.693], [4.042, 3.959, 17.587], [7.845, 4.855, 23.84], [6.552, 3.102, 23.472], [4.598, 8.435, 15.398], [9.215, 4.854, 22.37], [7.796, 3.102, 19.716], [0.416, 2.963, 18.952], [2.226, 9.586, 19.736], [0.152, 1.353, 23.898], [8.946, 3.37, 18.125], [2.452, 9.351, 17.664], [5.406, 1.352, 23.903], [8.38, 9.529, 14.248], [5.141, 9.924, 17.838], [1.298, 10.102, 23.478], [0.151, 4.854, 23.899], [2.552, 6.606, 21.896], [2.372, 7.936, 14.332], [5.764, 3.514, 16.682], [4.868, 6.834, 17.243], [1.309, 0.419, 16.876], [10.328, 10.103, 22.086], [2.583, 5.671, 15.861], [9.722, 9.979, 17.342], [5.076, 10.103, 22.09], [6.552, 6.602, 23.471], [2.592, 1.356, 23.854], [5.405, 8.352, 23.903], [2.933, 7.544, 16.602], [9.215, 1.353, 22.37], [8.631, 4.811, 20.356], [2.55, 3.108, 21.895], [7.803, 6.607, 21.885], [0.954, 6.218, 19.228], [2.161, 3.739, 14.275], [2.593, 8.355, 23.852], [3.964, 8.353, 22.38], [6.506, 5.62, 18.99], [4.771, 6.65, 19.265], [5.405, 4.853, 23.903], [7.844, 8.354, 23.84], [7.027, 9.74, 12.126], [9.27, 10.265, 19.32], [5.691, 10.01, 19.677], [0.151, 8.352, 23.9], [5.076, 3.103, 22.09], [5.958, 0.211, 14.267], [6.552, 10.102, 23.472], [9.216, 8.353, 22.369], [8.948, 8.529, 20.233], [4.237, 1.103, 20.208], [3.96, 8.554, 20.192], [5.076, 6.602, 22.088], [3.963, 4.852, 22.381], [2.55, 10.109, 21.896], [5.994, 2.957, 18.863], [0.696, 7.457, 16.442], [1.023, 8.182, 19.96], [9.224, 5.188, 16.803], [8.262, 7.792, 12.517], [9.553, 6.498, 18.56], [6.484, 7.215, 13.768], [8.114, 7.416, 16.379], [0.668, 2.287, 16.797], [6.303, 6.955, 15.754], [4.07, 2.875, 12.446], [4.304, 7.566, 13.133], [2.358, 2.588, 18.629], [2.765, 6.692, 18.484], [2.316, 3.619, 16.485], [10.402, 7.807, 13.892], [4.883, 0.189, 16.019], [6.122, 1.645, 16.471], [9.665, 8.59, 15.876], [7.4, 0.412, 19.217], [4.588, 3.543, 15.029], [1.286, 5.847, 14.27], [10.25, 5.053, 14.953], [0.872, 4.656, 17.644]]}, "structure_after_r2SCAN": {"cell_angstrom": [10.5, 10.5, 29.0], "elements": "O O O O O O Si O Si Si Si O O O O O Si Si Si O O O O O O Si Si Si O O O Si O O O O Si O O O O Si O O O O Si Si O O Si Si O O Si O O O O O Si Si Si Si O O O Si O O O Si O O Hf O O Hf O Hf O O O Hf O Hf O O O O Hf O Hf Hf Hf Hf O O O O O O Hf O O O Hf O Hf O O O O Hf O O Hf Hf O O O Hf O O Hf O Hf O O O Hf Hf O O O Hf Hf O O O O Hf O O O O Dy Zr O O O O Zr O Dy O O Zr O Zr O Zr O O Zr O O", "tags": "10111001101101000101001001100010000101111001000010001111001111100101010121112212222122111221211121121122211112112222121221122112211122122111222111111111111111111111111", "positions_angstrom": [[8.236, 2.266, 10.209], [5.072, 6.774, 6.395], [5.217, 6.357, 10.006], [8.939, 5.899, 12.305], [9.703, 8.849, 11.474], [7.881, 7.636, 6.057], [1.552, 8.604, 6.4], [5.455, 9.015, 10.324], [4.296, 5.063, 9.636], [4.148, 9.952, 6.232], [7.494, 0.078, 13.461], [2.972, 5.029, 10.542], [2.979, 3.093, 6.302], [0.936, 9.944, 15.0], [3.766, 5.393, 8.124], [9.77, 1.144, 8.489], [4.413, 2.364, 6.533], [6.449, 10.277, 10.695], [8.202, 1.289, 8.893], [4.999, 3.633, 10.019], [1.189, 4.68, 7.884], [5.832, 3.13, 6.225], [1.457, 9.792, 12.423], [2.469, 7.542, 7.264], [9.342, 5.638, 5.336], [2.024, 6.285, 10.917], [1.282, 8.93, 13.759], [9.357, 4.074, 5.783], [6.7, 7.83, 8.249], [0.802, 9.751, 7.263], [1.179, 6.702, 9.613], [0.252, 5.694, 8.745], [4.373, 0.968, 5.685], [9.897, 6.681, 7.744], [2.63, 5.498, 5.801], [7.457, 7.411, 10.732], [3.447, 0.871, 8.686], [9.71, 3.436, 12.047], [0.875, 9.842, 9.801], [3.238, 1.225, 15.988], [0.948, 5.53, 11.979], [7.42, 2.819, 6.505], [1.883, 1.278, 8.503], [4.07, 5.53, 13.21], [0.444, 3.66, 5.695], [4.423, 2.023, 8.122], [1.805, 4.212, 6.427], [0.62, 0.262, 8.503], [10.21, 0.973, 11.424], [3.784, 10.035, 7.825], [9.432, 7.019, 6.204], [6.34, 7.835, 6.671], [8.134, 1.487, 12.907], [9.882, 4.933, 9.892], [6.221, 7.616, 9.78], [2.779, 7.472, 11.605], [8.34, 2.939, 5.097], [7.462, 1.465, 7.438], [5.887, 1.242, 11.087], [3.608, 1.19, 10.288], [4.641, 2.297, 10.942], [9.926, 4.937, 11.528], [3.857, 3.962, 13.58], [3.541, 6.37, 6.85], [8.438, 3.956, 7.181], [7.494, 10.435, 9.467], [2.795, 9.296, 5.527], [9.032, 2.038, 11.651], [5.598, 9.187, 6.107], [7.119, 4.969, 15.818], [0.24, 7.899, 5.66], [0.294, 9.977, 11.288], [8.034, 3.071, 21.654], [1.061, 0.476, 18.851], [8.153, 6.658, 19.569], [4.348, 4.912, 20.044], [8.033, 10.072, 21.654], [4.195, 1.317, 22.151], [1.024, 4.568, 19.938], [1.529, 6.566, 23.246], [8.077, 1.319, 23.611], [10.561, 6.568, 21.852], [10.56, 3.068, 21.854], [4.246, 3.049, 19.335], [2.824, 4.817, 23.622], [1.53, 3.066, 23.246], [9.645, 1.705, 19.968], [6.554, 8.034, 19.514], [4.217, 3.965, 17.453], [8.077, 4.819, 23.609], [6.784, 3.066, 23.241], [4.753, 8.451, 15.207], [9.447, 4.817, 22.138], [8.009, 2.977, 19.502], [0.62, 3.017, 18.762], [2.471, 9.576, 19.511], [0.383, 1.317, 23.667], [9.119, 3.302, 17.903], [2.726, 9.399, 17.426], [5.637, 1.316, 23.672], [8.508, 9.515, 14.174], [5.426, 9.918, 17.669], [1.53, 10.066, 23.247], [0.383, 4.818, 23.668], [2.783, 6.57, 21.665], [2.53, 7.976, 14.201], [5.941, 3.512, 16.552], [5.06, 6.879, 17.051], [1.488, 0.451, 16.72], [10.56, 10.066, 21.855], [2.766, 5.69, 15.705], [9.885, 9.97, 17.202], [5.308, 10.067, 21.859], [6.784, 6.566, 23.24], [2.824, 1.32, 23.623], [5.636, 8.316, 23.672], [3.15, 7.565, 16.418], [9.447, 1.317, 22.139], [8.791, 4.745, 20.11], [2.782, 3.071, 21.663], [8.034, 6.57, 21.654], [1.139, 6.24, 18.944], [2.288, 3.816, 14.095], [2.825, 8.319, 23.62], [4.196, 8.316, 22.149], [6.719, 5.645, 18.642], [4.982, 6.635, 19.066], [5.637, 4.816, 23.672], [8.076, 8.318, 23.608], [7.186, 9.736, 12.045], [9.516, 10.238, 19.166], [5.953, 9.984, 19.511], [0.382, 8.315, 23.668], [5.308, 3.066, 21.859], [6.051, 0.167, 14.124], [6.784, 10.065, 23.241], [9.448, 8.316, 22.138], [9.155, 8.479, 20.01], [4.464, 1.06, 19.986], [4.192, 8.533, 19.974], [5.308, 6.566, 21.857], [4.195, 4.816, 22.15], [2.782, 10.073, 21.664], [6.189, 2.953, 18.669], [0.906, 7.463, 16.332], [1.218, 8.208, 19.682], [9.331, 5.112, 16.618], [8.374, 7.78, 12.463], [9.718, 6.476, 18.308], [6.618, 7.261, 13.608], [8.293, 7.343, 16.162], [0.862, 2.311, 16.623], [6.47, 6.91, 15.576], [4.198, 2.882, 12.386], [4.453, 7.632, 12.976], [2.537, 2.572, 18.479], [2.987, 6.704, 18.297], [2.542, 3.599, 16.28], [10.558, 7.819, 13.795], [5.009, 0.165, 15.882], [6.25, 1.656, 16.25], [9.84, 8.56, 15.784], [7.645, 0.474, 19.087], [4.644, 3.581, 14.957], [1.421, 5.895, 14.177], [10.379, 5.086, 14.79], [1.051, 4.659, 17.438]]}, "notes_on_the_results": {"known_limit": "Where our DFT code holds a lanthanide's 4f shell in the core, it uses pslibrary's PAW files with an added f projector. That projector was set by agreement with VASP, so a repeat in VASP isn't wholly independent. "}, "run_times": ["melt and quench of 2 cells with the learned potential PET-MAD, 64 runs (167 atoms): 2,020 to 5,222 s each on 4 vCPUs (AMD EPYC, Intel Xeon).", "r²SCAN relaxation in our DFT code, 128 runs (167 atoms): 122 to 805 s each on 16 vCPUs (AMD EPYC, Intel Xeon).", "HSE06 single point in our DFT code, 4 runs (167 atoms): 458 to 646 s each on 16 vCPUs (AMD EPYC)."]}